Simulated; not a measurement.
{"formula": "K6Na3GaSb4", "space_group": "P6_3/mmc", "property": "effective masses", "method": {"name": "r²SCAN+rVV10 without spin–orbit coupling or phonons, as the bare bands' conductivity masses, averaged over each edge's carriers at 300 K", "program": "The DFT code and BoltzTraP2 26.3.1", "known_error": "In our tests against HSE06 with spin–orbit coupling, r²SCAN's mean masses were 8% off for the electrons of 12 semiconductors and 13% off for the holes of nine, which were mostly too light."}, "notes": ["A carrier's mass is the harmonic mean over directions.", "The distance to the next band is the least at one k-point, among the states within 0.1 eV of the edge.", "Spin–orbit coupling on its heavy atoms can change the masses markedly.", "The remaining notes are on the crystal's structure and ground state.", "Without spin–orbit coupling, a narrow gap in r²SCAN+rVV10 of a compound of Sb, Te, Hg or Tl can be too wide as well as too narrow."], "caution": "Some of these results are doubtful; see the notes after them.", "structure": {"cell": {"a": 10.103, "c": 10.422}, "sites": [["K", "12k", 0.208, 0.416, 0.5384], ["Na", "6h", 0.1153, 0.2306, 0.25], ["Ga", "2c", "1/3", "2/3", 0.25], ["Sb", "2a", 0, 0, 0], ["Sb", "6h", 0.482, 0.964, 0.25]], "relaxed_in": "r²SCAN+rVV10", "starting_structure": "a calculated one from the Materials Project"}, "values": {"electron_mass_mₑ": 0.36, "electron_masses_by_direction_mₑ": {"in the ab plane": 0.26, "along c": 1.4}, "electron_density_of_states_mass_mₑ": 0.7, "effective_density_of_conduction_states_at_300_K_per_cm3": 1.5e+19, "conduction_bottom_at": "Γ", "distance_to_the_next_conduction_band_eV": 0.0, "hole_mass_mₑ": 1.2, "hole_masses_by_direction_mₑ": {"in the ab plane": 9.0, "along c": 0.42}, "hole_density_of_states_mass_mₑ": 3.1, "effective_density_of_valence_states_at_300_K_per_cm3": 1.4e+20, "valence_top_at": "K", "distance_to_the_next_valence_band_eV": 0.0}, "ground_state": {"method": "r²SCAN+rVV10", "program": "dft", "energy_above_hull_meV_per_atom": 0, "magnetic_order": "none"}, "notes_on_the_results": {"notes": ["With spin–orbit coupling the valence top is at Γ, so the holes' masses may differ from these."]}, "run_times": {"this_property": ["r²SCAN+rVV10 single point with band energies, 6 runs (28 atoms, 3×3×3 k-mesh): from 15 s (bands at 12 k-points) to 1.8 min (bands at 320 k-points) on 16 vCPUs (AMD EPYC), summing to 6.0 min.", "BoltzTraP2, band interpolation and Boltzmann transport (28 atoms, 13 bands, 294 irreducible k-points): 8 s on 4 vCPUs (AMD EPYC).", "Together these used 97 vCPU-minutes."]}}